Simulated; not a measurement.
{"formula": "VIr", "space_group": "Cmmm", "property": "relaxed structure and ground state", "method": {"name": "r²SCAN0", "program": "dft", "in_general": "The crystal is relaxed with density functional theory in a plane-wave PAW code, using r²SCAN0, a hybrid of r²SCAN with a quarter of exact exchange, with spin. DFT starts from a learned potential's guess (PET-MAD or PET-OMat) where that lies near the starting structure, and from the starting structure too where the guess goes far. A few collinear magnetic orders are tried wherever a moment survives, and the relaxation keeps the starting symmetry unless such an order lowers it. All this is at 0 K, for perfectly ordered crystals, without zero-point energy, spin–orbit coupling, a Hubbard U or long-range dispersion forces. Here r²SCAN relaxes each crystal first and searches its magnetic orders. r²SCAN0 then relaxes it again on a coarser k-mesh, and its energy is corrected to the usual mesh by the change that r²SCAN shows between the two. In HSE06, where we tested it, that leaves an error of about 2 meV per atom in an insulator, and up to 20 in a metal. Where both functionals give a crystal no moments and a gap of over 0.15 eV, and r²SCAN shows that the coarser mesh displaces its structure, that is corrected in the same way.", "caveats": ["In a magnetic alloy or element, r²SCAN0 has several states of the d orbitals, and one of lower symmetry may lie below this one. In our tests in HSE06 one did in four of eight such metals, by 0.04 to 0.21 eV per atom."]}, "notes": ["In a magnetic alloy or element, r²SCAN0 has several states of the d orbitals, and one of lower symmetry may lie below this one. In our tests in HSE06 one did in four of eight such metals, by 0.04 to 0.21 eV per atom.", "r²SCAN0 began from r²SCAN's result, and ran on a coarser k-mesh. Its energy is corrected to the usual mesh by the change that r²SCAN shows between the two, which in a metal leaves it uncertain by 5 to 20 meV per atom."], "structure": {"cell": {"a": 5.727, "b": 6.707, "c": 2.825}, "sites": [["V", "4g", 0.2077, 0, 0], ["Ir", "4j", 0, 0.2821, 0.5]], "relaxed_in": "r²SCAN0", "starting_structure": "a measured one from the Crystallography Open Database", "before_relaxation": {"space_group": "Cmmm", "cell": {"a": 5.791, "b": 6.756, "c": 2.796}, "sites": [["V", "4g", 0.22, 0, 0], ["Ir", "4j", 0, 0.28, 0.5]]}}, "values": {"volume_Å3_per_atom": 13.56, "density_g_per_cm3": 14.89, "formation_energy_eV_per_atom": -0.89, "band_gap_eV": 0.0, "magnetic_order": "antiferromagnetic", "net_spin_moment_μB_per_formula_unit": 0.0, "largest_atomic_spin_moment_μB": 0.96}, "measured": ["Measured at an unlisted temperature: a = 5.791 Å, b = 6.756 Å and c = 2.796 Å (Giessen and Grant, Acta Crystallographica 18, 1080, 1965; COD 2310206). The relaxed volume is 0.8% smaller. In the measured cell, the relaxed fractional coordinates put every atom within 0.08 Å of its measured place."], "notes_on_the_results": {"notes": ["Relaxed VIr: space group Cmmm, 4 atoms in the primitive cell, 13.56 Å³ per atom, 14.89 g/cm³", "Neighbours: V has 3 V (1 at 2.38 and 2 at 2.82 Å) and 8 Ir (4 at 2.63 and 4 at 2.64 Å). Ir has 8 V (4 at 2.63 and 4 at 2.64 Å) and 5 Ir (2 at 2.82, 2 at 2.90 and 1 at 2.92 Å).", "Formation energy: −0.890 eV per atom, from bcc V (space group Im-3m, ferromagnetic in the lowest state that our search found in r²SCAN0, unlike the real metal) and fcc Ir (space group Fm-3m).", "Magnetism: undecided, since the lowest states are too close to rank with confidence. The results here are for one of them, which is antiferromagnetic, with no net moment. That doubt is from r²SCAN's search. Spins are opposed in all of the V–V pairs at 2.38 Å and in none at 2.82 Å. The spins form (110) layers 1.8 to 2.5 Å apart, two up and two down. The moments within atomic spheres, whose radii are about 0.4 of each atom's shortest bond and so grow with it, are V ±0.96 μB. This order is the lowest that a search in r²SCAN found from 13 collinear starts. In r²SCAN itself, the best order with opposed spins lies 1.2 meV per V below the state without moments.", "r²SCAN had relaxed the crystal to 13.59 Å³ per atom.", "Band gap (r²SCAN0): none, so it is a metal."]}, "run_times": {"this_calculation": ["r²SCAN single point, 19 runs: from 4 s (4 atoms, 576 k-points, light settings) to 30 s (8 atoms, 288 k-points, spin-polarised, light settings) on 4 vCPUs (AMD EPYC), summing to 4.8 min.", "r²SCAN single point, 3 runs (8 atoms, spin-polarised): from 22 s (792 k-points) to 34 s (2,016 k-points) on 16 vCPUs, summing to 83 s.", "r²SCAN relaxation (4 atoms, 686 k-points, 7 steps): 11 s on 4 vCPUs (AMD EPYC).", "r²SCAN relaxation, 4 runs: from 11 s (4 atoms, 4,056 k-points, 6 steps) to 1.8 min (8 atoms, 2,016 k-points, spin-polarised, 7 steps) on 16 vCPUs, summing to 3.2 min.", "r²SCAN0 single point, 2 runs: 53 s (4 atoms, 432 k-points) and 9.2 min (8 atoms, 216 k-points, spin-polarised) on 16 vCPUs (AMD EPYC).", "r²SCAN0 relaxation, 2 runs (8 steps): 6.0 min (4 atoms, 432 k-points) and 25 min (8 atoms, 216 k-points, spin-polarised) on 16 vCPUs.", "Together these used 13 vCPU-hours."]}}